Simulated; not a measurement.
{"material": "amorphous Sc₀.₉Al₀.₁O₁.₅ on GaAs", "family": "amorphous insulators on silicon, germanium and other cubic channels", "design": {"channel": "GaAs", "host": "Sc", "guest": "Al", "share": 0.1, "nitrogen": 0}, "what": "one cell of amorphous Sc₀.₉Al₀.₁O₁.₅", "formula": "Al4Sc38O63", "method": "Quenched from the melt with the learned potential PET-MAD, which also gave the vibrations, and relaxed with its cell in r²SCAN (our DFT code). The gap with vibrations is from one snapshot, so its difference from the gap at rest is noisy. A gap is at Γ. It passes over one filled level for every 20 anions, and up to as many empty ones that are spread over fewer than ten atoms. Our DFT code is version 0.2.0, and VASP is version 6.6.1, in our patched build r10. PET-MAD gives forces in two ways, as the gradient of its energy and by a quicker direct prediction, which needn't agree with it. This cell was quenched with the gradient, and the glasses in the method's own check against measurements with the direct forces. The optical permittivity is from r²SCAN in VASP.", "check_against_measurements": {"summary": "This method failed its check, against internal photoemission from one group on 12 channels and photoemission from seven groups on silicon. Between channels, a change in the insulator's conduction edge over the channel's valence edge was 0.68 eV off (root mean square), where 0.5 was allowed and predicting no change gives 0.70. A change of insulator was 0.69 eV off for electrons, against 0.64, and 0.87 for holes, against 0.92. Without silica, both were about twice as far off as predicting no change. Against internal photoemission, the conduction edges of insulators other than silica lay 0.5 eV too low on silicon, on average, and 0.5 eV too high on germanium. Barriers for holes were 0.7 eV too high on average, and Al₂O₃'s and HfO₂'s on silicon 0.9 to 2.3 eV too high. Nine of the alloy channels weren't compared, SiGe among them. The channel's gap, which the barrier for electrons subtracts, is unchecked, as are the density, the permittivity and the bonds.", "properties": {}}, "caveats": ["By our own rule, a cell is partly crystallised if its cations' strongest Bragg peak is over half a perfect crystal's. Glassy ones have 0.15 to 0.4 of it, and some lie between.", "The hybrid's gaps of these glasses can miss those of real films by about 2 eV either way. Silica's is 9.9 eV against a measured 8.9 (Afanas'ev and Stesmans, 2000)."], "quench_ps": 14.1, "partly_crystallised": false, "density_g_cm3": 3.6, "optical_permittivity_zz": 3.974, "gap_ev": {"r2scan": 4.47, "hse06": 5.663, "dielectric_dependent_pbe0": 6.438, "dielectric_dependent_pbe0_with_vibrations": 5.844}, "cations": {"Al": {"anions_around": 4.0, "median_bond_angstrom": 1.771}, "Sc": {"anions_around": 5.763, "median_bond_angstrom": 2.101}}, "largest_force_left_ev_angstrom": 0.041, "structure_from_learned_potential": {"lattice_angstrom": [[10.948, 0.0, 0.0], [0.0, 10.948, 0.0], [0.0, 0.0, 10.948]], "sites_fractional": [["O", 0.5766, 0.1947, 0.7388], ["Sc", 0.7144, 0.0311, 0.3348], ["O", 0.7866, 0.8816, 0.2574], ["O", 0.6732, 0.394, 0.3116], ["O", 0.9176, 0.3855, 0.3783], ["O", 0.5874, 0.3288, 0.0716], ["Sc", 0.4719, 0.006, 0.4693], ["Sc", 0.3145, 0.4672, 0.5187], ["Sc", 0.4188, 0.5631, 0.769], ["Sc", 0.9019, 0.7455, 0.2982], ["Sc", 0.0467, 0.2828, 0.6095], ["Sc", 0.6264, 0.5538, 0.4127], ["Sc", 0.761, 0.3021, 0.4553], ["O", 0.1143, 0.3588, 0.7874], ["O", 0.3901, 0.1609, 0.2083], ["O", 0.6874, 0.1217, 0.9397], ["Sc", 0.2197, 0.8818, 0.266], ["O", 0.5814, 0.6572, 0.723], ["O", 0.0702, 0.7937, 0.9558], ["Sc", 0.0668, 0.1895, 0.8763], ["O", 0.8347, 0.8827, 0.9472], ["O", 0.9997, 0.572, 0.9341], ["Sc", 0.5096, 0.0261, 0.1252], ["Al", 0.2305, 0.4136, 0.2108], ["O", 0.2571, 0.7169, 0.1561], ["O", 0.8221, 0.0494, 0.747], ["O", 0.2945, 0.7658, 0.4001], ["O", 0.8167, 0.7547, 0.6755], ["O", 0.3926, 0.4235, 0.1979], ["Sc", 0.0921, 0.6529, 0.0869], ["Sc", 0.7694, 0.2146, 0.0735], ["Sc", 0.3555, 0.6265, 0.2946], ["O", 0.573, 0.8546, 0.0625], ["Sc", 0.4417, 0.9907, 0.7841], ["O", 0.8511, 0.1378, 0.3951], ["O", 0.1826, 0.4906, 0.0818], ["O", 0.1197, 0.4544, 0.5631], ["O", 0.2043, 0.2497, 0.9861], ["Sc", 0.3987, 0.7776, 0.0491], ["O", 0.4152, 0.4103, 0.9143], ["Sc", 0.5266, 0.2551, 0.9079], ["O", 0.5842, 0.1848, 0.4449], ["Sc", 0.4738, 0.2503, 0.595], ["Sc", 0.4997, 0.4905, 0.0645], ["O", 0.3403, 0.9367, 0.1325], ["Sc", 0.2503, 0.0973, 0.0703], ["O", 0.3249, 0.6333, 0.6211], ["Al", 0.9575, 0.7748, 0.5946], ["O", 0.3582, 0.8511, 0.8774], ["O", 0.6942, 0.3946, 0.8296], ["Al", 0.331, 0.7794, 0.5579], ["O", 0.2377, 0.5934, 0.8394], ["O", 0.7482, 0.6338, 0.2595], ["Sc", 0.0783, 0.533, 0.7346], ["O", 0.9996, 0.9251, 0.5507], ["O", 0.103, 0.172, 0.4672], ["O", 0.543, 0.9446, 0.3053], ["O", 0.4518, 0.5399, 0.4233], ["O", 0.6454, 0.1396, 0.1983], ["O", 0.0463, 0.7192, 0.7177], ["Sc", 0.1987, 0.78, 0.817], ["O", 0.4091, 0.4076, 0.6648], ["O", 0.3805, 0.093, 0.6307], ["O", 0.9024, 0.494, 0.7266], ["O", 0.7067, 0.9696, 0.5185], ["O", 0.6141, 0.9062, 0.7993], ["Sc", 0.8314, 0.4741, 0.2343], ["Sc", 0.5232, 0.2809, 0.2618], ["Sc", 0.1725, 0.0241, 0.579], ["Sc", 0.6481, 0.8112, 0.6036], ["O", 0.145, 0.2878, 0.2491], ["O", 0.9669, 0.6827, 0.4625], ["Sc", 0.8655, 0.0492, 0.5722], ["Sc", 0.2591, 0.1744, 0.3494], ["O", 0.2924, 0.0038, 0.4195], ["Sc", 0.8643, 0.4482, 0.9166], ["O", 0.1054, 0.0349, 0.97], ["Sc", 0.623, 0.7409, 0.8963], ["O", 0.8399, 0.3848, 0.0871], ["O", 0.8617, 0.2446, 0.6092], ["O", 0.1409, 0.0522, 0.2287], ["Sc", 0.9141, 0.7283, 0.8612], ["Sc", 0.7631, 0.2283, 0.7695], ["O", 0.6369, 0.7318, 0.4413], ["Sc", 0.6274, 0.7822, 0.2468], ["O", 0.6911, 0.4499, 0.5507], ["O", 0.4676, 0.8655, 0.5851], ["O", 0.8969, 0.2588, 0.8964], ["O", 0.3595, 0.295, 0.4426], ["O", 0.5005, 0.6547, 0.1863], ["O", 0.2141, 0.5109, 0.3421], ["Sc", 0.0026, 0.1737, 0.2855], ["O", 0.2345, 0.8695, 0.6546], ["O", 0.9065, 0.11, 0.1393], ["O", 0.0392, 0.8237, 0.2005], ["Sc", 0.0421, 0.5212, 0.4067], ["Sc", 0.2311, 0.4161, 0.9252], ["Al", 0.7398, 0.986, 0.8662], ["O", 0.4817, 0.6378, 0.9452], ["O", 0.9851, 0.5857, 0.2321], ["O", 0.0906, 0.1302, 0.7031], ["Sc", 0.9822, 0.9453, 0.0653], ["O", 0.4293, 0.0972, 0.9479], ["O", 0.762, 0.6254, 0.9029], ["Sc", 0.7258, 0.5351, 0.7106]]}, "structure_after_r2scan": {"lattice_angstrom": [[10.903, 0.103, 0.132], [0.103, 11.032, -0.219], [0.132, -0.219, 10.837]], "sites_fractional": [["O", 0.5717, 0.2134, 0.7407], ["Sc", 0.7158, 0.031, 0.3285], ["O", 0.7891, 0.8777, 0.2502], ["O", 0.6723, 0.3913, 0.3078], ["O", 0.9193, 0.3759, 0.3709], ["O", 0.5843, 0.3177, 0.0712], ["Sc", 0.4729, 0.0055, 0.4714], ["Sc", 0.3114, 0.469, 0.5184], ["Sc", 0.4205, 0.5658, 0.7726], ["Sc", 0.9033, 0.7427, 0.3009], ["Sc", 0.0373, 0.2892, 0.6186], ["Sc", 0.624, 0.5571, 0.4096], ["Sc", 0.7579, 0.3031, 0.4534], ["O", 0.1091, 0.3609, 0.7953], ["O", 0.3885, 0.1589, 0.2048], ["O", 0.6808, 0.1239, 0.9346], ["Sc", 0.2162, 0.8825, 0.269], ["O", 0.5818, 0.6601, 0.7172], ["O", 0.073, 0.7953, 0.9604], ["Sc", 0.0659, 0.1886, 0.8815], ["O", 0.8387, 0.8954, 0.9445], ["O", 0.9983, 0.5779, 0.9325], ["Sc", 0.5082, 0.0174, 0.1275], ["Al", 0.2339, 0.4125, 0.2118], ["O", 0.2576, 0.7133, 0.1601], ["O", 0.8182, 0.0504, 0.7394], ["O", 0.2917, 0.7705, 0.408], ["O", 0.8209, 0.7609, 0.6766], ["O", 0.3953, 0.4248, 0.1996], ["Sc", 0.0944, 0.6508, 0.0856], ["Sc", 0.7653, 0.2189, 0.069], ["Sc", 0.3534, 0.6273, 0.2982], ["O", 0.5735, 0.8467, 0.0622], ["Sc", 0.4265, 0.9683, 0.7743], ["O", 0.8501, 0.1357, 0.3927], ["O", 0.1815, 0.4854, 0.0851], ["O", 0.1209, 0.4508, 0.5635], ["O", 0.2129, 0.2443, 0.9826], ["Sc", 0.4005, 0.7672, 0.0534], ["O", 0.4194, 0.4039, 0.9165], ["Sc", 0.5103, 0.2355, 0.9156], ["O", 0.5847, 0.1857, 0.4463], ["Sc", 0.4679, 0.252, 0.5975], ["Sc", 0.5071, 0.4839, 0.0632], ["O", 0.3389, 0.9307, 0.1345], ["Sc", 0.2513, 0.0919, 0.067], ["O", 0.3133, 0.6436, 0.6353], ["Al", 0.9634, 0.7766, 0.5961], ["O", 0.3695, 0.8278, 0.8763], ["O", 0.7072, 0.4077, 0.8217], ["Al", 0.3316, 0.7817, 0.5649], ["O", 0.2388, 0.5907, 0.8535], ["O", 0.7502, 0.6313, 0.2599], ["Sc", 0.0857, 0.5353, 0.7387], ["O", 0.0067, 0.9225, 0.5487], ["O", 0.0987, 0.1743, 0.47], ["O", 0.544, 0.9443, 0.3036], ["O", 0.4485, 0.5485, 0.4302], ["O", 0.643, 0.134, 0.1946], ["O", 0.0523, 0.7212, 0.7168], ["Sc", 0.2028, 0.7747, 0.8191], ["O", 0.3992, 0.4128, 0.6658], ["O", 0.3802, 0.0961, 0.6306], ["O", 0.9134, 0.4921, 0.7157], ["O", 0.7085, 0.9692, 0.513], ["O", 0.6122, 0.9077, 0.7959], ["Sc", 0.8339, 0.4722, 0.2336], ["Sc", 0.5203, 0.2786, 0.2634], ["Sc", 0.1721, 0.0277, 0.5793], ["Sc", 0.6532, 0.8156, 0.6032], ["O", 0.1492, 0.2898, 0.2519], ["O", 0.9659, 0.6793, 0.464], ["Sc", 0.8674, 0.0504, 0.565], ["Sc", 0.257, 0.1751, 0.3506], ["O", 0.2929, 0.0069, 0.4185], ["Sc", 0.868, 0.4497, 0.9093], ["O", 0.1062, 0.034, 0.9683], ["Sc", 0.619, 0.7431, 0.8907], ["O", 0.8251, 0.3938, 0.0783], ["O", 0.8545, 0.2458, 0.608], ["O", 0.1371, 0.0521, 0.2286], ["Sc", 0.9159, 0.7361, 0.8633], ["Sc", 0.7557, 0.2306, 0.7699], ["O", 0.6357, 0.7354, 0.4388], ["Sc", 0.6301, 0.7791, 0.2448], ["O", 0.6974, 0.4602, 0.5431], ["O", 0.468, 0.8681, 0.5897], ["O", 0.8928, 0.2571, 0.8953], ["O", 0.3616, 0.2979, 0.4381], ["O", 0.5022, 0.6518, 0.1899], ["O", 0.2139, 0.5134, 0.3457], ["Sc", 0.0012, 0.1821, 0.2881], ["O", 0.2457, 0.8858, 0.6719], ["O", 0.9061, 0.1194, 0.1382], ["O", 0.0392, 0.8224, 0.2042], ["Sc", 0.0399, 0.5152, 0.4082], ["Sc", 0.2354, 0.4106, 0.9251], ["Al", 0.7389, 0.9876, 0.8599], ["O", 0.4908, 0.6274, 0.9465], ["O", 0.9874, 0.5821, 0.2334], ["O", 0.0848, 0.1355, 0.704], ["Sc", 0.9837, 0.948, 0.0707], ["O", 0.4212, 0.0778, 0.9451], ["O", 0.7653, 0.6356, 0.8949], ["Sc", 0.7357, 0.5421, 0.7061]]}, "run_times": ["r²SCAN and HSE06 on the channel's crystal in our DFT code (8 atoms): 46 s on 16 vCPUs (Intel Xeon).", "melt and quench of the insulator on the channel with PET-MAD, 10 runs (235 atoms): 627 to 3,655 s each on 16 vCPUs (AMD EPYC, Intel Xeon).", "r²SCAN relaxation of the stack in our DFT code, 10 runs (235 atoms): 264 to 605 s each on 16 vCPUs (Intel Xeon).", "melt, quench and vibrations of the glass with PET-MAD, on its energy's gradient, 6 runs (105 atoms): 2,249 to 2,988 s each on 4 vCPUs (Intel Xeon).", "r²SCAN relaxation of the glass in our DFT code, 6 runs (105 atoms): 82 to 464 s each on 16 vCPUs (AMD EPYC, Intel Xeon).", "levels of the glass in our DFT code, once with HSE06 and twice with dielectric-dependent PBE0, 6 runs (105 atoms): 220 to 344 s each on 16 vCPUs (AMD EPYC)."]}